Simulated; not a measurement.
{"formula": "TaNi8", "space_group": "I4/mmm", "property": "Bader charges", "method": {"name": "r²SCAN, with Bader's analysis of the density", "program": "our DFT code", "known_error": "In our tests on over 100 crystals, our DFT code's and VASP's mean charges of an element differed by 0.01 e in the median, and by about 0.3 e at most, in perchlorates, where our DFT code's match a calculation with all the electrons."}, "notes": ["Sites are numbered by element in the order of the structure's list, and are given only where an element's atoms differ by 0.05 e or more.", "A Bader charge is not an oxidation state: in a salt it's usually smaller, and in an alloy it also counts how the atoms share the space.", "Our own script averages the atoms' charges, and gives any maximum of the density on a bond between two like atoms of a non-metal or metalloid to those atoms.", "Electrons between the atoms, as in an electride, count as an atom's unless the density has a maximum there.", "The values leave out spin–orbit coupling."], "caution": "The crystal's structure or ground state is in some doubt; see the notes after the results.", "values": {"mean_charges_e": {"Ta": 1.38, "Ni": -0.17}, "charges_of_unlike_sites_e": {"Ni1": -0.21, "Ni2": -0.13}, "mean_basin_volumes_Å3": {"Ta": 12.0, "Ni": 11.1}}, "structure": {"cell": {"a": 7.534, "c": 3.538}, "sites": [["Ta", "2a", 0, 0, 0], ["Ni", "8h", 0.3303, 0.3303, 0], ["Ni", "8i", 0.3369, 0, 0]], "relaxed_in": "r²SCAN", "starting_structure": "a calculated one from the Alexandria database"}, "ground_state": {"method": "r²SCAN", "program": "our DFT code", "energy_above_hull_meV_per_atom": 24, "magnetic_order": "ferromagnetic"}, "notes_on_the_results": {"notes": ["The remaining notes are on the crystal's structure and ground state.", "DFT often gives a metal weak moments that the real one lacks, so this one's may not be real."]}, "run_times": {"this_property": ["Our DFT code, r²SCAN single point with Bader charges (9 atoms, 1,296 k-points, spin-polarised): 34 s on 16 vCPUs (AMD EPYC)."]}}